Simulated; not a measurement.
{"series": "Responses to fields and strains: Fluorite oxides with 2 Nd on cation sites and 1 anion vacancy, in a cell of 32 formula units, as a (001) film at +2% strain", "what_changes": "the host", "about": "These values are gathered from the members' own records, and the series may have further members that aren't given here. A pair of members is compared in the methods that have both. The methods disagree on it if two put it in opposite orders, each by more than any stated margin, and it's otherwise too close to tell if one is within that margin. Signs are counted likewise. A percentage is null where the mean size is within the margin. Agreement between methods doesn't show that they're right.", "quantities": [{"quantity": "the polar phase's static permittivity normal to the film", "methods_and_checks": ["DFT, for one domain at 0 K, from structures that the learned potential PET-MAD proposed. Each functional has its own relaxations. Against measurements, the static permittivity of stress-free cells in r²SCAN+rVV10 had errors of −31 to +145% (8 values) in HfO2 and its alloys and −11 to +27% (6 values) in ZrO2 and its alloys."], "members": [{"member": "HfO2", "r²SCAN+rVV10": 24.8, "r²SCAN": 26.6, "PBEsol": 26.0, "LDA": 23.8}, {"member": "ZrO2", "r²SCAN+rVV10": 30.6, "r²SCAN": 32.2, "PBEsol": 31.5, "LDA": 28.9}], "agreement": {"margin": 0.3, "all methods": {"on_each_member's_sign": {"agree": 2, "disagree": 0}, "on_each_pair's_order": {"agree": 1, "disagree": 0}}, "r²SCAN against r²SCAN+rVV10": {"on_each_member's_sign": {"agree": 2, "disagree": 0}, "on_each_pair's_order": {"agree": 1, "disagree": 0}, "mean_difference": 1.7, "mean_absolute_difference_as_percent_of_the_mean_size": 6.1, "mean_absolute_difference_in_changes_between_members_as_percent_of_their_mean_size": 3.4}, "PBEsol against r²SCAN+rVV10": {"on_each_member's_sign": {"agree": 2, "disagree": 0}, "on_each_pair's_order": {"agree": 1, "disagree": 0}, "mean_difference": 1.05, "mean_absolute_difference_as_percent_of_the_mean_size": 3.8, "mean_absolute_difference_in_changes_between_members_as_percent_of_their_mean_size": 5.2}, "LDA against r²SCAN+rVV10": {"on_each_member's_sign": {"agree": 2, "disagree": 0}, "on_each_pair's_order": {"agree": 1, "disagree": 0}, "mean_difference": -1.35, "mean_absolute_difference_as_percent_of_the_mean_size": 4.9, "mean_absolute_difference_in_changes_between_members_as_percent_of_their_mean_size": 12.1}}}, {"quantity": "the polar phase's e33, in C/m²", "methods_and_checks": ["DFT, for one domain at 0 K, from structures that the learned potential PET-MAD proposed. Each functional has its own relaxations. Signs are for an axis along the polarisation, as counted from the fluorite structure. This quantity wasn't checked against measurements in HfO2 or ZrO2."], "members": [{"member": "HfO2", "r²SCAN+rVV10": -2.12, "r²SCAN": -2.25, "PBEsol": -2.06, "LDA": -2.05}, {"member": "ZrO2", "r²SCAN+rVV10": -2.25, "r²SCAN": -2.16, "PBEsol": -2.14, "LDA": -2.29}], "agreement": {"margin": 0.015, "all methods": {"on_each_member's_sign": {"agree": 2, "disagree": 0}, "on_each_pair's_order": {"agree": 0, "disagree": 1}}, "r²SCAN against r²SCAN+rVV10": {"on_each_member's_sign": {"agree": 2, "disagree": 0}, "on_each_pair's_order": {"agree": 0, "disagree": 1}, "mean_difference": -0.02, "mean_absolute_difference_as_percent_of_the_mean_size": 5.0, "mean_absolute_difference_in_changes_between_members_as_percent_of_their_mean_size": 169.2}, "PBEsol against r²SCAN+rVV10": {"on_each_member's_sign": {"agree": 2, "disagree": 0}, "on_each_pair's_order": {"agree": 1, "disagree": 0}, "mean_difference": 0.085, "mean_absolute_difference_as_percent_of_the_mean_size": 3.9, "mean_absolute_difference_in_changes_between_members_as_percent_of_their_mean_size": 38.5}, "LDA against r²SCAN+rVV10": {"on_each_member's_sign": {"agree": 2, "disagree": 0}, "on_each_pair's_order": {"agree": 1, "disagree": 0}, "mean_difference": 0.015, "mean_absolute_difference_as_percent_of_the_mean_size": 2.5, "mean_absolute_difference_in_changes_between_members_as_percent_of_their_mean_size": 84.6}}}, {"quantity": "the polar phase's d33 with its plane clamped, in pm/V", "methods_and_checks": ["DFT, for one domain at 0 K, from structures that the learned potential PET-MAD proposed. Each functional has its own relaxations. Signs are for an axis along the polarisation, as counted from the fluorite structure. This quantity wasn't checked against measurements in HfO2 or ZrO2."], "members": [{"member": "HfO2", "r²SCAN+rVV10": -6.24, "r²SCAN": -6.83, "PBEsol": -6.32, "LDA": -6.06}, {"member": "ZrO2", "r²SCAN+rVV10": -7.02, "r²SCAN": -6.74, "PBEsol": -6.89, "LDA": -7.19}], "agreement": {"margin": 0.05, "all methods": {"on_each_member's_sign": {"agree": 2, "disagree": 0}, "on_each_pair's_order": {"agree": 0, "disagree": 1}}, "r²SCAN against r²SCAN+rVV10": {"on_each_member's_sign": {"agree": 2, "disagree": 0}, "on_each_pair's_order": {"agree": 0, "disagree": 1}, "mean_difference": -0.155, "mean_absolute_difference_as_percent_of_the_mean_size": 6.6, "mean_absolute_difference_in_changes_between_members_as_percent_of_their_mean_size": 111.5}, "PBEsol against r²SCAN+rVV10": {"on_each_member's_sign": {"agree": 2, "disagree": 0}, "on_each_pair's_order": {"agree": 1, "disagree": 0}, "mean_difference": 0.025, "mean_absolute_difference_as_percent_of_the_mean_size": 1.6, "mean_absolute_difference_in_changes_between_members_as_percent_of_their_mean_size": 26.9}, "LDA against r²SCAN+rVV10": {"on_each_member's_sign": {"agree": 2, "disagree": 0}, "on_each_pair's_order": {"agree": 1, "disagree": 0}, "mean_difference": 0.005, "mean_absolute_difference_as_percent_of_the_mean_size": 2.6, "mean_absolute_difference_in_changes_between_members_as_percent_of_their_mean_size": 44.9}}}, {"quantity": "the monoclinic phase's static permittivity normal to the film, with its long axis (when stress-free) in the film's plane and its twofold axis in the film's plane", "methods_and_checks": ["DFT, for one domain at 0 K, from structures that the learned potential PET-MAD proposed. Each functional has its own relaxations. Against measurements, the static permittivity of stress-free cells in r²SCAN+rVV10 had errors of −31 to +145% (8 values) in HfO2 and its alloys and −11 to +27% (6 values) in ZrO2 and its alloys."], "members": [{"member": "HfO2", "r²SCAN+rVV10": 20.3, "r²SCAN": 20.6, "PBEsol": 21.1, "LDA": 20.2}, {"member": "ZrO2", "r²SCAN+rVV10": 22.9, "r²SCAN": 23.2, "PBEsol": 23.6, "LDA": 22.2}], "agreement": {"margin": 0.2, "all methods": {"on_each_member's_sign": {"agree": 2, "disagree": 0}, "on_each_pair's_order": {"agree": 1, "disagree": 0}}, "r²SCAN against r²SCAN+rVV10": {"on_each_member's_sign": {"agree": 2, "disagree": 0}, "on_each_pair's_order": {"agree": 1, "disagree": 0}, "mean_difference": 0.3, "mean_absolute_difference_as_percent_of_the_mean_size": 1.4, "mean_absolute_difference_in_changes_between_members_as_percent_of_their_mean_size": 0.0}, "PBEsol against r²SCAN+rVV10": {"on_each_member's_sign": {"agree": 2, "disagree": 0}, "on_each_pair's_order": {"agree": 1, "disagree": 0}, "mean_difference": 0.75, "mean_absolute_difference_as_percent_of_the_mean_size": 3.5, "mean_absolute_difference_in_changes_between_members_as_percent_of_their_mean_size": 3.8}, "LDA against r²SCAN+rVV10": {"on_each_member's_sign": {"agree": 2, "disagree": 0}, "on_each_pair's_order": {"agree": 1, "disagree": 0}, "mean_difference": -0.4, "mean_absolute_difference_as_percent_of_the_mean_size": 1.9, "mean_absolute_difference_in_changes_between_members_as_percent_of_their_mean_size": 23.1}}}]}